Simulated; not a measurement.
{"formula": "NpNi4Au", "space_group": "F-43m", "property": "Mössbauer parameters", "of": {"nucleus": "237Np"}, "method": {"name": "r²SCAN", "program": "dft", "known_error": "In our tests its isomer shifts missed 6 measured ones by 6 mm/s on average, of a range of 92."}, "notes": ["The parameters are for atoms at rest. They are calculated with harder PAW data than usual. Velocities are for the γ ray of 59.54 keV. The coupling is eQVzz, for the ground level's tabulated quadrupole moment Q of +3886 mb (Stone, IAEA, INDC(NDS)-0833, 2021).", "The isomer shift is against NpAl₂, from the density at the nucleus by a straight line that is fitted to the measured shifts of 6 sites. So few sites, of which only one is in a metal, make the known error itself unsure. The one of Np(VI) was missed by 16 mm/s when it was left out of the fit. We haven't compared this nucleus's calculated couplings with measured ones.", "Spin–orbit coupling is left out, which can move the gradients at and beside Np and Au. In our tests it moved some heavy elements' by next to nothing, and Bi's in Bi₂Se₃ by over half.", "The gradients are those of the magnetic state, whose order, uneven filling of the orbitals or slight distortion can give a site a gradient or an asymmetry that the structure's symmetry forbids.", "The remaining notes are on the crystal's structure and ground state.", "A partly filled 5f shell has several states in r²SCAN, and a calculation can end in one that is up to 0.1 eV per atom above the lowest, with another gap and another ranking of the magnetic orders. In our tests, r²SCAN's volumes for metals with moments on uranium, plutonium or americium ran from 6% too small to 15% too large.", "The ground state's moments on neptunium are the spins alone, without the orbital moments that spin–orbit coupling brings. The real moments on neptunium, and their order, may be quite different, and in many such metals they vanish.", "DFT can miss strong correlation in the 5f bands of neptunium, so the real states at the Fermi level may be quite different.", "r²SCAN can give a metal moments that are too large, or that the real one lacks, and can choose the wrong order."], "caution": "The crystal's structure or ground state is in some doubt; see the notes after the results.", "values": {"sites": {"Np": {"isomer_shift_mm_per_s": -15, "quadrupole_coupling_mm_per_s": null}}}, "structure": {"cell": {"a": 6.931}, "sites": [["Np", "4a", 0, 0, 0], ["Ni", "16e", 0.6243, 0.6243, 0.6243], ["Au", "4c", 0.25, 0.25, 0.25]], "relaxed_in": "r²SCAN", "starting_structure": "a calculated one from the Alexandria database"}, "ground_state": {"method": "r²SCAN", "program": "dft", "energy_above_hull_meV_per_atom": 0, "magnetic_order": "antiferromagnetic", "kind_of_order_is_decided_in_this_method": false}, "notes_on_the_results": {"notes": ["At Np the calculation gives a quadrupole coupling eQVzz of +0.27 mm/s, from Vzz = +0.138 along ⟨111⟩ (towards a neighbouring Au) and η = 0, with Vzz in 10²¹ V/m².", "No quadrupole coupling is given as a value, since the f shell may be partly filled, and this calculation can't be relied on for which of its orbitals are filled.", "No hyperfine field is given, since at Np it usually comes mostly from the 5f electrons' orbital moment, which needs spin–orbit coupling.", "The structure's symmetry would allow no gradient at Np, but the magnetic order, or a distortion too slight to be shown, breaks that symmetry.", "The remaining notes are on the crystal's structure and ground state.", "The magnetic order is undecided, since the states that were compared may fill their orbitals differently.", "An earlier run with moments ended about 15 meV per atom below the ground state that is given, in a state of the electrons that the final runs didn't find again. So the crystal's energy is probably too high by about that, and the differences between its magnetic orders are in doubt."]}, "run_times": {"this_property": ["r²SCAN single point with electric field gradients, 2 runs (12 atoms, spin-polarised, 800 eV cutoff): 2.5 min (500 k-points) and 4.0 min (1,323 k-points) on 16 vCPUs (Intel Xeon)."]}}